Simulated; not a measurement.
{"formula": "CsAu3Ga2", "space_group": "Pnma", "property": "optical response and colour of a metal", "method": {"name": "r²SCAN", "program": "dft", "known_error": "In our tests on 21 metals, its reflectance near 633 nm missed the measured one by 4 percentage points in the median, but by 19 to 28 in copper, TiN and AuAl₂, and in an earlier test by 38 in VN."}, "notes": ["The spectrum is that of independent particles, without local fields or spin–orbit coupling. The free electrons' damping isn't calculated, but taken as 0.1 eV. The transitions between bands are smeared by 0.1 eV, and their lifetimes, which would smooth peaks and dips, are left out.", "A reflectance is a flat surface's at normal incidence, and the colour is that of its mirror reflection in daylight. They and ε are means over polarisations. The film is free-standing and has that mean ε, and the sunlight is AM1.5G. The sphere is far smaller than the wavelength, and a value for a range is a mean over photon energy.", "r²SCAN puts the filled d bands of Au too high, so any transitions from them begin too low, in a true metal by some tenths of an eV.", "The lowest plasmon is taken as the first energy at which ε₁ rises through zero with an ε₂ under 2, or under 5 if that zero is sharp."], "structure": {"cell": {"a": 13.529, "b": 5.705, "c": 7.127}, "sites": [["Cs", "4c", 0.0697, 0.25, 0.0908], ["Au", "4c", 0.2826, 0.25, 0.3779], ["Au", "4c", 0.2902, 0.25, 0.7895], ["Au", "4c", 0.4971, 0.25, 0.9286], ["Ga", "8d", 0.1559, 0.5036, 0.5918]], "relaxed_in": "r²SCAN", "starting_structure": "a measured one from the Crystallography Open Database"}, "values": {"unscreened_plasma_energy_of_free_electrons_eV": 2.98, "least_unscreened_plasma_energy_over_polarisations_eV": 1.98, "polarisation_of_plasmon_and_onset": "along b", "lowest_plasmon_eV": null, "interband_onset_eV": null, "reflectance_percent": {"450 nm": 52, "550 nm": 55, "633 nm": 56, "650 nm": 56}, "permittivity_at_633_nm": {"ε1": -2.1, "ε2": 17}, "interband_ε2": {"0.5 eV": 64, "0.75 eV": 49, "1 eV": 31, "1.25 eV": 28, "1.5 eV": 21, "2 eV": 17, "3 eV": 9.5, "5 eV": 4.5}, "plasmonic_quality_−ε1/ε2_at_633_nm": 0.12, "colour_CIELAB": {"L*": 79, "a*": -1, "b*": 3, "C*": 3}, "sunlight_absorbed_by_an_opaque_piece_percent": 42, "daylight_through_a_10_nm_film_percent": 28, "width_of_hyperbolic_range_eV": 0.0, "absorption_of_a_small_sphere_in_water_um2_per_um3": {"400 to 700 nm": 20, "700 to 1350 nm": 5.5}, "mean_interband_ε2_from_800_to_2500_nm": 37}, "ground_state": {"method": "r²SCAN", "program": "dft", "energy_above_hull_meV_per_atom": 0, "magnetic_order": "none"}, "notes_on_the_results": {"notes": ["The free electrons' plasma energy is 2.98 eV (2.7 along a, 3.9 along b and 2.0 along c). The plasmon is given for light polarised along b, where the crystal conducts best. That polarisation's ε₁ first rises through zero at 7.74 eV, but with an ε₂ of 2.3 that is too damped to count as a plasmon. With such a loss a zero counts only if its width is under a fifth of its energy, and this one's width is more than that energy. That polarisation has no plasmon up to 18 eV.", "For light polarised along b, the ε₂ of the transitions between bands is already over 1 at 0.3 eV, the lowest energy that is looked at, so no onset is given.", "At 633 nm, by axis, ε is 1.2 + 20i along a, −11 + 14i along b and 3.5 + 18i along c. Depending on the polarisation, it reflects 52% along a, 67% along b and 49% along c, a contrast of 18 points.", "The absorption of a small sphere of it in water has no strong, clear peak between 0.5 and 5 eV, but rises to 88 μm² per μm³ by 5 eV. The sphere's plasmon needs ε₁ near −3.5 and a small ε₂.", "From 0.97 eV to 2.30 eV, ε₁ is negative for one polarisation and positive for another, and that is the widest of several such stretches. But to count as hyperbolic it has to be larger in size than ε₂ in both, and no such range is 0.05 eV wide. Within that stretch it comes nearest at 1.76 eV, where ε is 2.5 + 20i along a, −14 + 16i along b and 5.3 + 17i along c."]}, "run_times": {"this_property": ["r²SCAN single point with independent-particle optics (24 atoms, 120 k-points, 154 empty bands, k·p interpolation between the k-points): 89 min on 16 vCPUs (AMD EPYC)."]}}